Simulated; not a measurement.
{"formula": "La2Fe2In", "space_group": "Immm", "property": "Bader charges", "method": {"name": "r²SCAN, with Bader's analysis of the density", "program": "our DFT code", "known_error": "In our tests on over 100 crystals, our DFT code's and VASP's mean charges of an element differed by 0.01 e in the median, and by about 0.3 e at most, in perchlorates, where our DFT code's match a calculation with all the electrons."}, "notes": ["A Bader charge is not an oxidation state: in a salt it's usually smaller, and in an alloy it also counts how the atoms share the space.", "Our own script averages the atoms' charges, and gives any maximum of the density on a bond between two like atoms of a non-metal or metalloid to those atoms.", "Electrons between the atoms, as in an electride, count as an atom's unless the density has a maximum there.", "The remaining notes are on the crystal's structure and ground state.", "r²SCAN puts the magnetic metals Cr, Fe and Co too low in energy beside many of their compounds, so one that has been made can seem unstable, most of all where that element is among its competing phases.", "r²SCAN can give a metal moments that are too large, or that the real one lacks, and can choose the wrong order."], "caution": "The crystal's structure or ground state is in some doubt; see the notes after the results.", "structure": {"cell": {"a": 4.487, "b": 5.752, "c": 9.386}, "sites": [["La", "4i", 0, 0, 0.3004], ["Fe", "4g", 0, 0.2829, 0], ["In", "2b", 0, 0.5, 0.5]], "relaxed_in": "r²SCAN", "starting_structure": "a guess, made by putting other elements into a known structure and scaling its cell"}, "values": {"mean_charges_e": {"La": 1.16, "Fe": -0.68, "In": -0.96}, "mean_basin_volumes_Å3": {"La": 24.9, "Fe": 21.3, "In": 28.8}}, "ground_state": {"method": "r²SCAN", "program": "our DFT code", "energy_above_hull_meV_per_atom": 267, "magnetic_order": "antiferromagnetic"}, "notes_on_the_results": {"notes": ["The remaining notes are on the crystal's structure and ground state.", "Another structure of this formula, one built by analogy with a form of La₂Ni₂In, in space group Pbam, lies 23 meV per atom below the crystal.", "In its magnetic order, a distortion strains the crystal by up to 0.6%, which is averaged out in the structure that is given."]}, "run_times": {"this_property": ["Our DFT code, r²SCAN single point with Bader charges (10 atoms, 432 k-points, spin-polarised): 94 s on 16 vCPUs (AMD EPYC)."]}}